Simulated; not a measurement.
{"material": "amorphous Ta₅₉La₄₁ oxide", "family": "amorphous high-κ oxides", "design": {"base": "Ta", "second": "La", "second_percent": 41, "third": null, "third_percent": 0, "fourth": null, "fourth_percent": 0, "nitrogen": 0}, "nominal_atomic_percent": {"La": 13.27, "O": 67.64, "Ta": 19.09}, "method": "One cell of this glass, which learned potentials quenched from the melt and DFT then relaxed. One cell's values scatter about the glass's. Springs kept the hot anions from pairing. So fast a quench leaves more disorder than a real glass has, and the composition may really crystallise or unmix. VASP then calculated the cells in r²SCAN+rVV10 at one k-point, without spin. A learned potential proposes how the ions follow a strain or a field, and directions in which it slides are pinned. That can leave one cell's modulus a fifth too high. The moduli are Voigt's averages, an upper bound. Neighbours are counted within 1.32 times the cation's usual distance to its three nearest anions, and their means are over the cations. The mean bond length averages each kind of bond's median. The formation energy is from the elements' crystals and molecules, with no correction. The electrons' responses are plain r²SCAN's. The spectrum is of independent electrons on a finer mesh, with the empty bands raised by HSE06's shift. Tauc's line is fitted where α is 30,000 to 200,000 per cm, and no gap is given where it ends well below the cells' lowest transitions. The index is at 633 nm, from ε∞ in a finite field, with that spectrum's dispersion.", "check_against_measurements": {"summary": "Against measurements on dense films and bulk glasses of oxides and oxynitrides, this method's mean error, and its root-mean-square error in a change, were: density 1% low and 5% (45 cases); Young's modulus 18% low and 21% (29 cases); index 1% high and 3% (34 cases); dielectric constant κ 3% low and 37% (76 cases); Tauc gap 13% low and 23% (31 cases, and 1 with no value). Over amorphous materials of all sorts, they were 1% high and 2% for 50 bond lengths, and 1% high and 13% for 53 coordination numbers. No formation energy or thermal conductivity was compared.", "properties": {"density": {"bar": "met", "least_change_taken_as_resolved": "12%"}, "Young's modulus": {"bar": "missed, with an error in a change of 21% (23% among films), against a bar of 11% and 64% for predicting no change", "least_change_taken_as_resolved": "26%"}, "refractive index": {"bar": "missed, with an error in a change of 4.1% among films, against a bar of 3.5% and 19% for predicting no change", "least_change_taken_as_resolved": "7%"}, "dielectric constant κ": {"bar": "missed, with an error in a change of 37% (45% among films), against a bar of 15% and 90% for predicting no change", "least_change_taken_as_resolved": "57%"}, "Tauc gap": {"bar": "missed, with an error in a change of 23%, against a bar of 9% and 39% for predicting no change", "least_change_taken_as_resolved": "26%"}, "mean bond length": {"bar": "missed, with an error in a change of 2.7% among films, against a bar of 2% and 22% for predicting no change", "least_change_taken_as_resolved": "4%"}, "mean coordination number": {"bar": "missed, with an error in a change of 13% (15% among films), against a bar of 10% and 69% for predicting no change", "least_change_taken_as_resolved": "17%"}}}, "known_limit": "In the comparison with measurements, five of nine films with much La or Zr had a calculated κ of 1.6 to 1.8 times the measured one, though two of LaLuO₃ had a third too little. So a rise in κ that comes from adding either may not be real.", "atoms_in_the_cell": {"La": 13, "O": 67, "Ta": 19}, "density_g_per_cm3": 7.192, "youngs_modulus_gpa": 86.021, "mean_coordination": 6.219, "mean_bond_length_angstrom": 2.213, "formation_energy_ev_per_atom": -3.361, "static_dielectric_constant": 20.266, "refractive_index": 2.051, "tauc_gap_ev": 4.938, "bulk_modulus_gpa": 74.309, "shear_modulus_gpa": 32.906, "electronic_dielectric_constant": 4.061, "hse06_gap_between_levels_at_gamma_ev": 4.865, "failures": [], "structure_from_the_learned_potential": {"cubic_cell_side_angstrom": 11.41, "positions_angstrom": {"La": [[1.983, 8.071, 2.416], [9.492, 1.582, 8.463], [10.981, 5.842, 7.848], [9.328, 10.027, 2.66], [7.675, 2.952, 1.257], [8.299, 7.257, 5.699], [7.385, 2.467, 5.691], [2.705, 3.649, 2.523], [5.202, 7.192, 8.373], [8.966, 6.366, 2.211], [1.332, 0.752, 9.991], [5.23, 2.805, 8.975], [5.716, 9.019, 3.077]], "O": [[2.555, 1.216, 0.72], [0.495, 9.895, 3.077], [6.161, 0.494, 9.545], [9.794, 4.05, 9.401], [2.48, 8.19, 4.819], [4.732, 10.743, 11.394], [0.56, 2.275, 7.993], [9.147, 8.161, 3.615], [6.844, 8.621, 7.075], [0.545, 6.563, 5.758], [4.268, 7.499, 1.946], [10.582, 0.672, 3.58], [1.843, 9.916, 7.471], [7.718, 3.009, 8.039], [3.942, 8.894, 9.628], [7.196, 4.843, 5.437], [9.712, 4.353, 0.843], [3.207, 7.666, 7.063], [7.127, 3.703, 10.519], [3.074, 6.423, 9.392], [11.132, 10.267, 5.854], [5.714, 6.875, 10.828], [3.93, 4.974, 0.369], [9.65, 5.592, 4.374], [8.278, 0.936, 11.304], [0.66, 7.984, 8.849], [3.0, 3.519, 9.57], [6.854, 7.556, 1.466], [1.653, 9.919, 10.694], [6.923, 9.544, 10.341], [0.032, 6.549, 2.617], [5.552, 3.166, 4.246], [3.813, 1.489, 3.174], [6.055, 5.087, 8.487], [6.425, 6.879, 4.015], [7.476, 9.979, 4.653], [9.11, 8.332, 0.611], [2.97, 1.637, 6.712], [3.51, 0.72, 9.257], [4.412, 5.746, 5.755], [3.605, 10.198, 2.366], [2.171, 5.735, 3.976], [7.648, 0.174, 7.063], [10.96, 2.069, 10.749], [5.784, 1.279, 1.093], [2.056, 4.801, 6.968], [1.312, 4.068, 0.5], [8.186, 6.51, 10.038], [0.191, 3.707, 3.231], [0.833, 1.575, 5.125], [1.903, 7.229, 0.154], [5.487, 0.495, 5.316], [8.74, 5.675, 7.54], [4.907, 9.301, 5.25], [0.594, 5.221, 9.879], [2.496, 10.854, 4.98], [10.091, 8.176, 7.204], [9.677, 1.995, 6.064], [10.771, 10.845, 8.741], [2.82, 3.289, 4.846], [6.889, 5.048, 1.705], [5.221, 2.774, 6.715], [7.195, 10.359, 1.639], [11.38, 3.913, 5.685], [4.716, 10.257, 7.5], [8.821, 2.754, 3.571], [4.582, 5.066, 2.806]], "Ta": [[5.316, 6.109, 1.207], [7.856, 4.733, 9.014], [5.658, 5.195, 4.464], [10.973, 3.904, 10.991], [10.47, 2.465, 4.413], [6.545, 10.347, 6.233], [2.141, 8.259, 10.052], [2.488, 4.996, 10.486], [6.785, 11.297, 0.054], [3.957, 0.432, 1.588], [4.647, 10.744, 9.391], [4.26, 1.982, 5.249], [7.525, 7.916, 11.101], [2.533, 6.306, 5.801], [0.071, 5.45, 4.143], [11.362, 9.458, 7.68], [1.541, 2.89, 6.516], [3.228, 9.445, 6.095], [0.66, 11.087, 4.514]]}}, "structure_relaxed_by_dft": {"cubic_cell_side_angstrom": 11.34, "positions_angstrom": {"La": [[1.965, 8.028, 2.355], [9.394, 1.511, 8.468], [10.9, 5.778, 7.778], [9.312, 10.022, 2.608], [7.603, 2.961, 1.378], [8.237, 7.17, 5.623], [7.3, 2.478, 5.724], [2.619, 3.563, 2.502], [5.233, 7.22, 8.349], [9.031, 6.389, 2.105], [1.307, 0.648, 9.986], [5.068, 2.845, 8.904], [5.729, 8.954, 3.01]], "O": [[2.503, 1.231, 0.754], [0.498, 9.834, 3.043], [6.105, 0.617, 9.524], [9.674, 3.981, 9.405], [2.552, 8.106, 4.738], [4.693, 10.701, 0.003], [0.508, 2.219, 7.996], [9.05, 8.143, 3.54], [6.843, 8.576, 6.976], [0.599, 6.514, 5.718], [4.277, 7.462, 1.789], [10.545, 0.692, 3.547], [1.842, 9.756, 7.416], [7.562, 2.957, 8.154], [3.859, 8.869, 9.588], [7.203, 4.819, 5.292], [9.65, 4.293, 0.897], [3.332, 7.568, 6.953], [7.047, 3.965, 10.691], [3.027, 6.389, 9.272], [11.049, 10.187, 5.825], [5.687, 6.942, 10.716], [4.081, 4.87, 0.13], [9.589, 5.573, 4.294], [8.239, 1.027, 11.285], [0.618, 7.904, 8.836], [2.844, 3.446, 9.457], [6.888, 7.383, 1.404], [1.575, 9.737, 10.828], [6.794, 9.568, 10.161], [0.052, 6.555, 2.593], [5.499, 3.121, 4.152], [3.777, 1.436, 3.195], [5.977, 5.082, 8.465], [6.332, 6.971, 4.045], [7.492, 10.052, 4.554], [9.092, 8.375, 0.558], [2.975, 1.641, 6.747], [3.463, 0.652, 9.196], [4.406, 5.587, 5.424], [3.565, 10.1, 2.367], [2.134, 5.66, 3.887], [7.654, 0.18, 7.079], [10.93, 2.007, 10.736], [5.757, 1.269, 1.168], [2.118, 4.748, 6.93], [1.318, 4.077, 0.519], [8.151, 6.576, 9.921], [0.173, 3.656, 3.24], [0.775, 1.542, 5.191], [1.934, 7.004, 0.152], [5.511, 0.556, 5.364], [8.648, 5.591, 7.506], [4.93, 9.35, 5.152], [0.546, 5.165, 9.813], [2.5, 10.816, 4.991], [10.019, 8.068, 7.137], [9.582, 2.039, 6.096], [10.708, 10.729, 8.739], [2.72, 3.207, 4.82], [6.764, 5.012, 2.187], [5.146, 2.875, 6.654], [7.172, 10.196, 1.501], [11.307, 3.918, 5.69], [4.725, 10.154, 7.456], [8.713, 2.679, 3.589], [4.379, 5.056, 2.64]], "Ta": [[5.298, 6.053, 1.14], [7.779, 4.709, 9.02], [5.778, 5.13, 4.137], [10.902, 3.849, 10.949], [10.389, 2.454, 4.43], [6.565, 10.316, 6.157], [2.107, 8.148, 10.027], [2.468, 4.968, 10.404], [6.737, 11.305, 0.034], [3.911, 0.404, 1.593], [4.669, 10.658, 9.328], [4.203, 1.982, 5.219], [7.488, 7.964, 10.987], [2.64, 6.2, 5.709], [0.1, 5.432, 4.136], [11.277, 9.357, 7.625], [1.524, 2.869, 6.552], [3.262, 9.36, 6.034], [0.668, 11.019, 4.5]]}}, "run_times": ["melt and quench on the learned potential PET-MAD-S 1.6, 6 runs (98 to 99 atoms): 5,166 to 6,455 s each on 4 vCPUs (Intel Xeon).", "r²SCAN+rVV10 relaxation in VASP, 6 runs (98 to 99 atoms): 537 to 20,572 s each on 16 vCPUs (AMD EPYC, Intel Xeon).", "r²SCAN response to a field in VASP, 4 runs (99 atoms): 1,926 to 4,136 s each on 16 vCPUs (AMD EPYC).", "r²SCAN+rVV10 force constants in VASP, 4 runs (99 atoms): 919 to 2,140 s each on 16 vCPUs (AMD EPYC, Intel Xeon).", "r²SCAN+rVV10 elastic constants in VASP, 6 runs (98 to 99 atoms): 1,177 to 3,956 s each on 16 vCPUs (AMD EPYC, Intel Xeon).", "HSE06 levels in VASP, 4 runs (99 atoms): 327 to 465 s each on 16 vCPUs (AMD EPYC).", "r²SCAN optical spectrum in VASP, 4 runs (99 atoms): 550 to 1,857 s each on 16 vCPUs (AMD EPYC, Intel Xeon)."]}